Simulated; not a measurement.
{"formula": "USeS", "space_group": "Pnma", "property": "magnetic ground state among collinear orders", "method": {"name": "r²SCAN", "program": "dft", "known_error": "On compounds of Ce, Yb and the actinides in our tests, it told rightly whether a magnet has a net moment or is an antiferromagnet in 29 of 41, and gave moments to 30 of 43 that have no magnetic order."}, "notes": ["The moments are spins alone, and a site's is that within a sphere whose radius is about 0.4 of its atom's shortest bond.", "The values with spin–orbit coupling rest on a further run, with no atom moved and the spins started along c. All the others leave it out.", "A partly filled 5f shell has several states in r²SCAN, and a calculation can end in one that is up to 0.1 eV per atom above the lowest, with another gap and another ranking of the magnetic orders.", "The moments on uranium are the spins alone, without the orbital moment, which opposes the spin and is usually as large or larger. The real moments on uranium, and their order, may be quite different, or they may vanish.", "r²SCAN can give a metal moments that are too large, or that the real one lacks, and can choose the wrong order."], "caution": "Some of these results are doubtful; see the notes after them.", "structure": {"cell": {"a": 7.383, "b": 4.183, "c": 8.667}, "sites": [["U", "4c", 0.2309, 0.25, 0.1245], ["Se", "4c", 0.4698, 0.25, 0.835], ["S", "4c", 0.3563, 0.25, 0.432]], "relaxed_in": "r²SCAN", "starting_structure": "a calculated one from the Materials Project"}, "values": {"magnetic_order": "ferromagnetic", "kind_of_order_is_decided_in_this_method": false, "net_moment_μB_per_formula_unit": 2.0, "magnetisation_T": 0.35, "site_moments_μB": {"U": 1.93, "Se": -0.08, "S": -0.06}, "with_spin_orbit": {"sizes_of_spin_moments_μB": {"U": 1.81}, "net_spin_moment_μB_per_formula_unit": 1.9}, "without_it_on_the_same_k_points": {"sizes_of_spin_moments_μB": {"U": 1.93}, "net_spin_moment_μB_per_formula_unit": 2.0}, "list_of_orders": [{"order": "parallel spins", "energy_meV_per_magnetic_atom": 0}, {"order": "spins opposed in none of the U–U pairs at 4.18 Å, none at 4.28 Å, all at 4.54 Å, none at 5.99 Å and half at 7.46 Å", "energy_meV_per_magnetic_atom": 2.9}, {"order": "spins opposed in none of the U–U pairs at 4.18 Å, half at 4.28 Å, all at 4.54 Å, half at 5.99 Å and 3/4 at 7.46 Å", "energy_meV_per_magnetic_atom": 3.2}, {"order": "spins opposed in none of the U–U pairs at 4.18 Å, half at 4.28 Å, half at 4.54 Å, half at 5.99 Å and half at 7.46 Å", "energy_meV_per_magnetic_atom": 3.2}, {"order": "spins opposed in all of the U–U pairs at 4.18 Å, none at 4.28 Å, half at 4.54 Å, all at 5.99 Å and 1/4 at 7.46 Å", "energy_meV_per_magnetic_atom": 3.4}]}, "measured": ["The measured magnetic order is ferromagnetic, at 2 K, by SQUID magnetometry, on a single crystal (Tateiwa et al., arXiv:1908.07652, 2019).", "The measured net moment is 1.09 μB per formula unit, at 2 K, by SQUID magnetometry, on a single crystal (Tateiwa et al., arXiv:1908.07652, 2019). In U the orbital moment opposes the spin and is often the larger, so the measured moment can't be compared with a calculated spin, and any nearness of the two is chance.", "A real order can be non-collinear, or repeat over a longer distance than any of the few arrangements that are calculated.", "A measured moment includes the orbital part, which a calculation without spin–orbit coupling leaves out.", "Measured: net moment 0.363 μB/atom (at 2 K, by SQUID magnetometry, on a single crystal).", "Measured: saturation moment per atom 0.333 μB (PbCl2 type).", "Measured: saturation moment per atom 0.5 μB (magnetisation)."], "ground_state": {"method": "r²SCAN", "program": "dft", "energy_above_hull_meV_per_atom": 0}, "notes_on_the_results": {"notes": ["By their coarse meshes of k-points, the list's energies can be several meV off.", "Learned potentials relaxed some other structures of this formula and put them higher, and DFT didn't calculate them, so one may still be lower.", "The magnetic order is undecided, since the lowest states are too close to rank with confidence. One of them has opposed spins and no net moment, and the values are for another. The pairs that Se bridges at over 140° are U–Se–U at 5.99 Å (149°).", "This is the lowest state found from 14 collinear starts. The list's distances and energies, per U, are from rougher runs with fewer k-points, on the structure relaxed from parallel spins. With the full k-points, and relaxed only where that promised a gain, the best other state lies 2.8 meV per U higher. The gap depends on the order: in r²SCAN and on the same k-points, another state, with opposed spins and no net moment, has a gap of 0.21 eV. The list leaves out further states, from +3.6 up.", "It is a half-metal, with its gap in the minority spin. r²SCAN puts the filled 5f levels of uranium too high and the empty ones too low, which can close a gap, and then makes its magnetic order and spin polarisation unreliable.", "The ground state's bands, in r²SCAN, touch or overlap only slightly, and that functional can close a real gap.", "Spin–orbit coupling takes the ground state's density of states at the Fermi level from 0.02 to 0.06 per eV per atom."]}}